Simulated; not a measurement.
{"formula": "ThPaSbN2", "space_group": "I4mm", "property": "spin–orbit splittings at the band edges", "method": {"name": "r²SCAN with spin–orbit coupling", "program": "dft", "known_error": "In our tests on 11 semiconductors with no atom heavier than tellurium, r²SCAN's split-off energies were typically 5% under the measured ones (in Carrier and Wei, arXiv:cond-mat/0403409), while its gaps are usually too narrow, and its spin splittings have had only one test against measurement (Sakano et al., arXiv:1205.3005)."}, "notes": ["The bands, and so the gap, were made self-consistent with spin–orbit coupling, with no atom moved.", "Coordinates of k are in the reciprocal axes of the conventional cell.", "The remaining notes are on the crystal's structure and ground state.", "Few compounds of Pa have been made, so a missing competing phase is likelier than usual.", "The ground state's two gaps alone don't show whether spin–orbit coupling has inverted the bands.", "With spin–orbit coupling a gap in r²SCAN is usually too narrow, unless the bands are inverted, so it needn't be nearer the real one than the gap without."], "caution": "Some of these results are doubtful; see the notes after them.", "structure": {"cell": {"a": 3.99, "c": 12.734}, "sites": [["Th", "2a", 0, 0, 0], ["Pa", "2a", 0, 0, 0.3161], ["Sb", "2a", 0, 0, 0.6606], ["N", "4b", 0, 0.5, 0.3984]], "relaxed_in": "r²SCAN", "starting_structure": "a calculated one from the Alexandria database"}, "values": {"r²SCAN_gap_without_the_coupling_eV": 0.43, "r²SCAN_gap_with_the_coupling_eV": 0.2, "valence_top_at": "near k = (0.01, 0.01, 0)", "conduction_bottom_at": "near k = (0.02, 0.01, 0.99)", "valence_spin_splitting_meV": 38, "valence_spin_splitting_coefficient_α_eV_Å": 0.82, "conduction_spin_splitting_meV": 91, "conduction_spin_splitting_coefficient_α_eV_Å": 1.3}, "ground_state": {"method": "r²SCAN", "program": "dft", "energy_above_hull_meV_per_atom": 0, "magnetic_order": "none"}, "notes_on_the_results": {"notes": ["In so narrow a gap the coupling may have inverted the bands, which this calculation doesn't check.", "r²SCAN's gap with the coupling, 0.20 eV, is well under HSE06's with spin–orbit coupling, 0.35, which can make the spin splittings many times too large.", "Without the coupling, neither edge is a threefold level that lies clear of the other bands, so no split-off energy is given.", "Spins at the valence edge: the band's two branches lie 38 meV apart. The edge lies 0.024 Å⁻¹ from Γ, where time reversal makes them meet, and 10.0 meV higher than the band there. Near Γ they part by 2αk, with a linear coefficient α of 0.82 eV Å across [0 0 1] and next to nothing along it. The two branches carry next to no spin.", "Spins at the conduction edge: the band's two branches lie 91 meV apart. The edge lies 0.040 Å⁻¹ from the zone-boundary point k = (0, 0, 1), where time reversal makes them meet, and 29 meV lower than the band there. Near that point they part by 2αk, with a linear coefficient α of 1.34 eV Å across [0 0 1] and next to nothing along it. The spins circle round the point at right angles to k, in Rashba's pattern. Their component along any one axis makes up at most 50% of their squared length, with each direction of k weighted by its splitting squared. Rashba's pattern makes up 100% of the spins' squared length, with the same weights.", "The remaining notes are on the crystal's structure and ground state.", "In r²SCAN, a gap as narrow as this crystal's is often half the real one, or less."]}, "run_times": {"this_property": ["r²SCAN+SOC single point with band energies (5 atoms, 147 k-points, with a search for the band edges over many further k-points): 15 s on 16 vCPUs (Intel Xeon)."]}}